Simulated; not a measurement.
{"material": "amorphous Si₀.₉Zr₀.₁O₂ on 4H-SiC", "family": "amorphous insulators on GaN and silicon carbide", "design": {"channel": "4H-SiC", "host": "Si", "guest": "Zr", "share": 0.1, "nitrogen": 0}, "what": "one periodic stack of amorphous Si₀.₉Zr₀.₁O₂ and 4H-SiC(0001), with two interfaces", "formula": "Zr4C120H24O84Si152", "method": "Quenched from the melt with the learned potential PET-MAD, and partly relaxed in r²SCAN with the channel's inner planes held. The barriers use this stack's line-up, HSE06 edges for the channel, and dielectric-dependent PBE0 edges for the vibrating glass. The channel is two mirrored halves, whose backs are capped with hydrogen and face each other across a gap.", "check_against_measurements": {"summary": "Barriers for holes were compared with 18 photoemission values from three groups, mostly of simple oxides on GaN. A change of insulator within one group's values was 0.63 eV off, against 1.03 eV for predicting no change, but among the metal oxides alone it was hardly better than predicting no change. Barriers for electrons failed the same check (1.6 eV off, no better than no change), and oxynitrides, the interface's own dipole and the other properties are unchecked.", "properties": {"barrier for holes": {"bar": "missed, with an error in a change of 0.63 eV, where 0.5 was allowed and predicting no change gives 1.03", "least_change_taken_as_resolved": "0.65 eV"}}, "failed": {"barrier for electrons": "an error in a change of 1.63 eV, against a bar of 0.50 and 1.60 for predicting no change"}}, "known_limit": "Against 12 measured cases on GaN and SiC, ten of this method's conduction edges were within about 0.8 eV, as often high as low. MgO's was about 3 eV too low, and that of an oxide of Al and Ti 1.5 eV too high. So a change in the barrier for electrons between insulators was no better than predicting none.", "caveats": ["By our own rule, a cell is partly crystallised if its cations' strongest Bragg peak is over half a perfect crystal's. Glassy ones have 0.15 to 0.4 of it, and some lie between.", "The hybrid's gaps of these glasses can miss those of real films by about 2 eV either way. Silica's is 9.9 eV against a measured 8.9 (Afanas'ev and Stesmans, 2000), and MgO's barriers on GaN are 2.3 eV for holes and 0.1 for electrons, against a measured 1.2 and 2.8 (Supardan and colleagues, 2019)."], "against_photoemission": "This very pair wasn't compared. In the check's SiO₂ on 4H-SiC, the insulator's conduction edge over the channel's valence edge is 0.13 eV above one group's measured value, and the barrier for holes is 0.88 eV above one group's measured value. This design may miss by another amount.", "quench_ps": 13.8, "partly_crystallised": false, "strongest_bragg_peak_of_the_cations": 0.226, "barriers_ev": {"electrons": 2.533, "holes": 3.722}, "r2scan_gap_at_one_k_point_ev": 3.053, "largest_force_left_ev_angstrom": 0.046, "structure_from_learned_potential": {"lattice_angstrom": [[9.228, 5.328, 0.0], [-9.228, 5.328, 0.0], [0.0, 0.0, 47.511]], "sites_fractional": [["Si", 0.9984, 0.4968, 0.577], ["Si", 0.1636, 0.8311, 0.5783], ["Si", 0.0083, 0.0088, 0.5777], ["Si", 0.1697, 0.3374, 0.5768], ["Si", 0.3405, 0.6623, 0.5778], ["Si", 0.3446, 0.1753, 0.5773], ["Si", 0.5036, 0.4986, 0.5759], ["Si", 0.6681, 0.8346, 0.5765], ["Si", 0.4977, 0.9985, 0.5745], ["Si", 0.6696, 0.3358, 0.5752], ["Si", 0.8373, 0.6718, 0.5771], ["Si", 0.8261, 0.1606, 0.5783], ["C", 0.1703, 0.6656, 0.5656], ["C", 0.3301, 0.9998, 0.5647], ["C", 0.174, 0.1723, 0.5643], ["C", 0.3366, 0.4989, 0.5628], ["C", 0.5002, 0.8312, 0.5629], ["C", 0.5049, 0.3358, 0.5616], ["C", 0.6691, 0.6684, 0.5643], ["C", 0.8371, 0.0012, 0.5642], ["C", 0.6668, 0.1671, 0.5629], ["C", 0.8368, 0.5042, 0.5635], ["C", 0.0027, 0.8379, 0.564], ["C", 0.9968, 0.3287, 0.5647], ["Si", 0.1676, 0.6667, 0.5246], ["Si", 0.332, 0.9998, 0.5242], ["Si", 0.1682, 0.1678, 0.5242], ["Si", 0.3339, 0.4997, 0.5235], ["Si", 0.4996, 0.8322, 0.5236], ["Si", 0.5003, 0.3335, 0.523], ["Si", 0.6672, 0.6671, 0.524], ["Si", 0.8342, 0.0005, 0.5242], ["Si", 0.6672, 0.1669, 0.5235], ["Si", 0.834, 0.501, 0.5238], ["Si", 0.0005, 0.8344, 0.5241], ["Si", 0.9987, 0.3318, 0.5243], ["C", 0.1667, 0.5, 0.5107], ["C", 0.3333, 0.8333, 0.5107], ["C", 0.1667, 1.0, 0.5107], ["C", 0.3333, 0.3333, 0.5107], ["C", 0.5, 0.6667, 0.5107], ["C", 0.5, 0.1667, 0.5107], ["C", 0.6667, 0.5, 0.5107], ["C", 0.8333, 0.8333, 0.5107], ["C", 0.6667, 1.0, 0.5107], ["C", 0.8333, 0.3333, 0.5107], ["C", 0.0, 0.6667, 0.5107], ["C", 0.0, 0.1667, 0.5107], ["Si", 0.1667, 0.5, 0.4708], ["Si", 0.3333, 0.8333, 0.4708], ["Si", 0.1667, 1.0, 0.4708], ["Si", 0.3333, 0.3333, 0.4708], ["Si", 0.5, 0.6667, 0.4708], ["Si", 0.5, 0.1667, 0.4708], ["Si", 0.6667, 0.5, 0.4708], ["Si", 0.8333, 0.8333, 0.4708], ["Si", 0.6667, 1.0, 0.4708], ["Si", 0.8333, 0.3333, 0.4708], ["Si", 0.0, 0.6667, 0.4708], ["Si", 0.0, 0.1667, 0.4708], ["C", 0.1667, 0.6667, 0.4575], ["C", 0.3333, 0.0, 0.4575], ["C", 0.1667, 0.1667, 0.4575], ["C", 0.3333, 0.5, 0.4575], ["C", 0.5, 0.8333, 0.4575], ["C", 0.5, 0.3333, 0.4575], ["C", 0.6667, 0.6667, 0.4575], ["C", 0.8333, 0.0, 0.4575], ["C", 0.6667, 0.1667, 0.4575], ["C", 0.8333, 0.5, 0.4575], ["C", 0.0, 0.8333, 0.4575], ["C", 0.0, 0.3333, 0.4575], ["Si", 0.1667, 0.6667, 0.4178], ["Si", 0.3333, 0.0, 0.4178], ["Si", 0.1667, 0.1667, 0.4178], ["Si", 0.3333, 0.5, 0.4178], ["Si", 0.5, 0.8333, 0.4178], ["Si", 0.5, 0.3333, 0.4178], ["Si", 0.6667, 0.6667, 0.4178], ["Si", 0.8333, 0.0, 0.4178], ["Si", 0.6667, 0.1667, 0.4178], ["Si", 0.8333, 0.5, 0.4178], ["Si", 0.0, 0.8333, 0.4178], ["Si", 0.0, 0.3333, 0.4178], ["C", 1.0, 0.5, 0.4047], ["C", 0.1667, 0.8333, 0.4047], ["C", 0.0, 0.0, 0.4047], ["C", 0.1667, 0.3333, 0.4047], ["C", 0.3333, 0.6667, 0.4047], ["C", 0.3333, 0.1667, 0.4047], ["C", 0.5, 0.5, 0.4047], ["C", 0.6667, 0.8333, 0.4047], ["C", 0.5, 1.0, 0.4047], ["C", 0.6667, 0.3333, 0.4047], ["C", 0.8333, 0.6667, 0.4047], ["C", 0.8333, 0.1667, 0.4047], ["Si", 1.0, 0.5, 0.3648], ["Si", 0.1667, 0.8333, 0.3648], ["Si", 0.0, 0.0, 0.3648], ["Si", 0.1667, 0.3333, 0.3648], ["Si", 0.3333, 0.6667, 0.3648], ["Si", 0.3333, 0.1667, 0.3648], ["Si", 0.5, 0.5, 0.3648], ["Si", 0.6667, 0.8333, 0.3648], ["Si", 0.5, 1.0, 0.3648], ["Si", 0.6667, 0.3333, 0.3648], ["Si", 0.8333, 0.6667, 0.3648], ["Si", 0.8333, 0.1667, 0.3648], ["C", 0.1667, 0.6667, 0.3515], ["C", 0.3333, 0.0, 0.3515], ["C", 0.1667, 0.1667, 0.3515], ["C", 0.3333, 0.5, 0.3515], ["C", 0.5, 0.8333, 0.3515], ["C", 0.5, 0.3333, 0.3515], ["C", 0.6667, 0.6667, 0.3515], ["C", 0.8333, 0.0, 0.3515], ["C", 0.6667, 0.1667, 0.3515], ["C", 0.8333, 0.5, 0.3515], ["C", 0.0, 0.8333, 0.3515], ["C", 0.0, 0.3333, 0.3515], ["H", 0.1667, 0.6667, 0.329], ["H", 0.3333, 0.0, 0.329], ["H", 0.1667, 0.1667, 0.329], ["H", 0.3333, 0.5, 0.329], ["H", 0.5, 0.8333, 0.329], ["H", 0.5, 0.3333, 0.329], ["H", 0.6667, 0.6667, 0.329], ["H", 0.8333, 0.0, 0.329], ["H", 0.6667, 0.1667, 0.329], ["H", 0.8333, 0.5, 0.329], ["H", 0.0, 0.8333, 0.329], ["H", 0.0, 0.3333, 0.329], ["Si", 0.0017, 0.5055, 0.9958], ["Si", 0.1695, 0.8389, 0.0002], ["Si", 0.007, 0.0026, 0.9987], ["Si", 0.1648, 0.3329, 0.0023], ["Si", 0.3314, 0.6631, 0.9995], ["Si", 0.334, 0.1691, 0.0015], ["Si", 0.4938, 0.4999, 0.0], ["Si", 0.6636, 0.8359, 0.9988], ["Si", 0.4986, 0.0035, 0.0018], ["Si", 0.6659, 0.3364, 0.0021], ["Si", 0.8289, 0.669, 0.0007], ["Si", 0.8282, 0.1702, 0.9991], ["C", 0.1662, 0.6683, 0.0114], ["C", 0.3332, 0.0024, 0.0148], ["C", 0.166, 0.1672, 0.0143], ["C", 0.3311, 0.5006, 0.0149], ["C", 0.4971, 0.8334, 0.0125], ["C", 0.4995, 0.3372, 0.0136], ["C", 0.6617, 0.6684, 0.0129], ["C", 0.8353, 0.003, 0.0106], ["C", 0.6659, 0.1687, 0.0151], ["C", 0.8361, 0.504, 0.0122], ["C", 0.9991, 0.834, 0.0131], ["C", 0.9966, 0.3368, 0.0117], ["Si", 0.1661, 0.6663, 0.0522], ["Si", 0.3333, 0.0003, 0.0537], ["Si", 0.1662, 0.1663, 0.0534], ["Si", 0.3334, 0.5004, 0.0536], ["Si", 0.4993, 0.8328, 0.0527], ["Si", 0.4996, 0.334, 0.0533], ["Si", 0.6654, 0.6671, 0.0528], ["Si", 0.834, 0.0006, 0.052], ["Si", 0.6667, 0.1669, 0.0538], ["Si", 0.835, 0.5009, 0.0526], ["Si", 0.9999, 0.8337, 0.0528], ["Si", 0.9988, 0.3345, 0.0523], ["C", 0.1667, 0.5, 0.0661], ["C", 0.3333, 0.8333, 0.0661], ["C", 0.1667, 1.0, 0.0661], ["C", 0.3333, 0.3333, 0.0661], ["C", 0.5, 0.6667, 0.0661], ["C", 0.5, 0.1667, 0.0661], ["C", 0.6667, 0.5, 0.0661], ["C", 0.8333, 0.8333, 0.0661], ["C", 0.6667, 1.0, 0.0661], ["C", 0.8333, 0.3333, 0.0661], ["C", 0.0, 0.6667, 0.0661], ["C", 0.0, 0.1667, 0.0661], ["Si", 0.1667, 0.5, 0.106], ["Si", 0.3333, 0.8333, 0.106], ["Si", 0.1667, 1.0, 0.106], ["Si", 0.3333, 0.3333, 0.106], ["Si", 0.5, 0.6667, 0.106], ["Si", 0.5, 0.1667, 0.106], ["Si", 0.6667, 0.5, 0.106], ["Si", 0.8333, 0.8333, 0.106], ["Si", 0.6667, 1.0, 0.106], ["Si", 0.8333, 0.3333, 0.106], ["Si", 0.0, 0.6667, 0.106], ["Si", 0.0, 0.1667, 0.106], ["C", 0.1667, 0.6667, 0.1193], ["C", 0.3333, 0.0, 0.1193], ["C", 0.1667, 0.1667, 0.1193], ["C", 0.3333, 0.5, 0.1193], ["C", 0.5, 0.8333, 0.1193], ["C", 0.5, 0.3333, 0.1193], ["C", 0.6667, 0.6667, 0.1193], ["C", 0.8333, 0.0, 0.1193], ["C", 0.6667, 0.1667, 0.1193], ["C", 0.8333, 0.5, 0.1193], ["C", 0.0, 0.8333, 0.1193], ["C", 0.0, 0.3333, 0.1193], ["Si", 0.1667, 0.6667, 0.159], ["Si", 0.3333, 0.0, 0.159], ["Si", 0.1667, 0.1667, 0.159], ["Si", 0.3333, 0.5, 0.159], ["Si", 0.5, 0.8333, 0.159], ["Si", 0.5, 0.3333, 0.159], ["Si", 0.6667, 0.6667, 0.159], ["Si", 0.8333, 0.0, 0.159], ["Si", 0.6667, 0.1667, 0.159], ["Si", 0.8333, 0.5, 0.159], ["Si", 0.0, 0.8333, 0.159], ["Si", 0.0, 0.3333, 0.159], ["C", 1.0, 0.5, 0.1721], ["C", 0.1667, 0.8333, 0.1721], ["C", 0.0, 0.0, 0.1721], ["C", 0.1667, 0.3333, 0.1721], ["C", 0.3333, 0.6667, 0.1721], ["C", 0.3333, 0.1667, 0.1721], ["C", 0.5, 0.5, 0.1721], ["C", 0.6667, 0.8333, 0.1721], ["C", 0.5, 1.0, 0.1721], ["C", 0.6667, 0.3333, 0.1721], ["C", 0.8333, 0.6667, 0.1721], ["C", 0.8333, 0.1667, 0.1721], ["Si", 1.0, 0.5, 0.212], ["Si", 0.1667, 0.8333, 0.212], ["Si", 0.0, 0.0, 0.212], ["Si", 0.1667, 0.3333, 0.212], ["Si", 0.3333, 0.6667, 0.212], ["Si", 0.3333, 0.1667, 0.212], ["Si", 0.5, 0.5, 0.212], ["Si", 0.6667, 0.8333, 0.212], ["Si", 0.5, 1.0, 0.212], ["Si", 0.6667, 0.3333, 0.212], ["Si", 0.8333, 0.6667, 0.212], ["Si", 0.8333, 0.1667, 0.212], ["C", 0.1667, 0.6667, 0.2253], ["C", 0.3333, 0.0, 0.2253], ["C", 0.1667, 0.1667, 0.2253], ["C", 0.3333, 0.5, 0.2253], ["C", 0.5, 0.8333, 0.2253], ["C", 0.5, 0.3333, 0.2253], ["C", 0.6667, 0.6667, 0.2253], ["C", 0.8333, 0.0, 0.2253], ["C", 0.6667, 0.1667, 0.2253], ["C", 0.8333, 0.5, 0.2253], ["C", 0.0, 0.8333, 0.2253], ["C", 0.0, 0.3333, 0.2253], ["H", 0.1667, 0.6667, 0.2478], ["H", 0.3333, 0.0, 0.2478], ["H", 0.1667, 0.1667, 0.2478], ["H", 0.3333, 0.5, 0.2478], ["H", 0.5, 0.8333, 0.2478], ["H", 0.5, 0.3333, 0.2478], ["H", 0.6667, 0.6667, 0.2478], ["H", 0.8333, 0.0, 0.2478], ["H", 0.6667, 0.1667, 0.2478], ["H", 0.8333, 0.5, 0.2478], ["H", 0.0, 0.8333, 0.2478], ["H", 0.0, 0.3333, 0.2478], ["Si", 0.2255, 0.2602, 0.6732], ["Si", 0.5568, 0.9444, 0.7443], ["Si", 0.5993, 0.0687, 0.8992], ["O", 0.3252, 0.1563, 0.9674], ["O", 0.0432, 0.005, 0.9647], ["Si", 0.9899, 0.7548, 0.633], ["O", 0.1876, 0.591, 0.8452], ["O", 0.2268, 0.0249, 0.9192], ["Si", 0.9546, 0.196, 0.7944], ["O", 0.3321, 0.2894, 0.8871], ["O", 0.5753, 0.3896, 0.657], ["O", 0.5213, 0.5762, 0.7725], ["O", 0.5866, 0.2384, 0.803], ["O", 0.3696, 0.5548, 0.8752], ["O", 0.7354, 0.9198, 0.6875], ["O", 0.5446, 0.7087, 0.9152], ["O", 0.1744, 0.5534, 0.6502], ["O", 0.5672, 0.9371, 0.654], ["O", 0.9033, 0.4298, 0.9078], ["O", 0.9365, 0.2387, 0.711], ["O", 0.514, 0.7167, 0.8173], ["Zr", 0.2789, 0.7413, 0.875], ["O", 0.7561, 0.7567, 0.7971], ["O", 0.465, 0.7797, 0.7562], ["O", 0.6919, 0.1537, 0.6863], ["O", 0.9829, 0.6998, 0.9277], ["O", 0.3837, 0.2063, 0.611], ["O", 0.2586, 0.2665, 0.7064], ["O", 0.555, 0.9843, 0.8219], ["O", 0.3544, 0.2841, 0.7621], ["O", 0.9055, 0.6909, 0.8737], ["Si", 0.6342, 0.9794, 0.6231], ["Si", 0.0071, 0.5003, 0.6443], ["O", 0.1813, 0.8461, 0.8612], ["O", 0.8174, 0.4167, 0.7054], ["O", 0.9624, 0.051, 0.8018], ["Si", 0.0246, 0.8411, 0.8594], ["Si", 0.9039, 0.1162, 0.7348], ["O", 0.1356, 0.8157, 0.6129], ["Si", 0.2662, 0.3935, 0.889], ["O", 0.0634, 0.3315, 0.8147], ["Si", 0.5942, 0.8679, 0.8341], ["O", 0.6626, 0.3439, 0.6095], ["O", 0.7849, 0.127, 0.6125], ["Si", 0.4971, 0.6537, 0.7459], ["O", 0.4347, 0.9828, 0.8865], ["Si", 0.6246, 0.9816, 0.6856], ["O", 0.6615, 0.324, 0.968], ["O", 0.9731, 0.841, 0.8278], ["O", 0.9212, 0.3962, 0.8518], ["Si", 0.3757, 0.3611, 0.7315], ["O", 0.545, 0.482, 0.8188], ["O", 0.328, 0.1593, 0.8353], ["Si", 0.2653, 0.4947, 0.6328], ["Si", 0.6485, 0.1771, 0.9551], ["Si", 0.5887, 0.6311, 0.8029], ["O", 0.764, 0.9217, 0.8381], ["Si", 0.5314, 0.6776, 0.882], ["O", 0.5138, 0.0267, 0.9676], ["Si", 0.194, 0.0129, 0.9517], ["O", 0.1725, 0.6431, 0.9092], ["O", 0.0042, 0.8821, 0.6534], ["O", 0.3138, 0.4203, 0.6577], ["O", 0.7128, 0.567, 0.9152], ["O", 0.4649, 0.4909, 0.9655], ["Si", 0.0778, 0.4162, 0.8446], ["Si", 0.0193, 0.5686, 0.9271], ["Si", 0.5279, 0.3514, 0.6246], ["O", 0.6461, 0.642, 0.8681], ["O", 0.5377, 0.4112, 0.7188], ["Si", 0.0797, 0.052, 0.6449], ["O", 0.7972, 0.1754, 0.9649], ["O", 0.9809, 0.4814, 0.6108], ["O", 0.7206, 0.1778, 0.877], ["O", 0.1766, 0.3417, 0.9683], ["O", 0.7329, 0.0308, 0.7434], ["Si", 0.6765, 0.8505, 0.931], ["O", 0.6591, 0.8496, 0.6107], ["O", 0.5303, 0.0389, 0.7677], ["O", 0.0497, 0.1658, 0.6635], ["O", 0.7912, 0.1689, 0.7969], ["O", 0.8221, 0.8405, 0.9253], ["O", 0.0307, 0.0373, 0.6118], ["O", 0.0696, 0.9951, 0.8731], ["O", 0.9657, 0.6225, 0.6537], ["Zr", 0.6934, 0.4924, 0.6917], ["O", 0.1204, 0.341, 0.8704], ["Si", 0.7866, 0.8368, 0.7094], ["O", 0.9157, 0.3535, 0.6614], ["Si", 0.3142, 0.4797, 0.9535], ["O", 0.5066, 0.926, 0.7112], ["O", 0.8072, 0.7101, 0.6954], ["Si", 0.8145, 0.3539, 0.8784], ["O", 0.6675, 0.98, 0.9153], ["O", 0.5237, 0.8145, 0.8663], ["O", 0.6489, 0.7421, 0.7297], ["O", 0.6099, 0.1833, 0.9228], ["O", 0.7043, 0.4159, 0.8717], ["Si", 0.7399, 0.5745, 0.8815], ["Si", 0.834, 0.6983, 0.9342], ["O", 0.5019, 0.9898, 0.6084], ["Zr", 0.4292, 0.2819, 0.8034], ["O", 0.652, 0.8405, 0.9644], ["Si", 0.8468, 0.2941, 0.6921], ["O", 0.268, 0.4408, 0.9214], ["O", 0.2495, 0.1373, 0.6564], ["O", 0.999, 0.2145, 0.7613], ["O", 0.325, 0.6313, 0.9651], ["O", 0.9238, 0.9776, 0.7253], ["O", 0.8507, 0.6887, 0.6116], ["O", 0.1856, 0.8672, 0.9663], ["O", 0.5106, 0.484, 0.6103], ["O", 0.369, 0.5139, 0.7303], ["Si", 0.6185, 0.1103, 0.797], ["O", 0.3575, 0.6362, 0.6118], ["Si", 0.8673, 0.8948, 0.8159], ["Zr", 0.2848, 0.0888, 0.8776], ["O", 0.0111, 0.5164, 0.9605], ["O", 0.8059, 0.6664, 0.9671], ["O", 0.1759, 0.3583, 0.6111]]}, "structure_after_r2scan": {"lattice_angstrom": [[9.228, 5.328, 0.0], [-9.228, 5.328, 0.0], [0.0, 0.0, 47.511]], "sites_fractional": [["Si", 0.9969, 0.4951, 0.5768], ["Si", 0.162, 0.829, 0.5782], ["Si", 0.0069, 0.0067, 0.5774], ["Si", 0.1681, 0.3353, 0.5766], ["Si", 0.3378, 0.6604, 0.5779], ["Si", 0.3427, 0.1733, 0.577], ["Si", 0.5021, 0.4973, 0.5759], ["Si", 0.6664, 0.8335, 0.5766], ["Si", 0.4965, 0.9976, 0.5746], ["Si", 0.6685, 0.3345, 0.5751], ["Si", 0.8359, 0.6701, 0.577], ["Si", 0.8254, 0.1597, 0.578], ["C", 0.1686, 0.664, 0.5656], ["C", 0.3289, 0.998, 0.5647], ["C", 0.1724, 0.1706, 0.5642], ["C", 0.3354, 0.4977, 0.5629], ["C", 0.4984, 0.8298, 0.563], ["C", 0.5037, 0.3347, 0.5615], ["C", 0.6677, 0.6674, 0.5644], ["C", 0.836, 0.9997, 0.5643], ["C", 0.6658, 0.1662, 0.5628], ["C", 0.8358, 0.5028, 0.5634], ["C", 0.0015, 0.8364, 0.5639], ["C", 0.9961, 0.3278, 0.5645], ["Si", 0.1674, 0.6663, 0.5246], ["Si", 0.3317, 0.9995, 0.5242], ["Si", 0.1681, 0.1676, 0.5241], ["Si", 0.3338, 0.4995, 0.5236], ["Si", 0.4991, 0.8317, 0.5237], ["Si", 0.5002, 0.3334, 0.523], ["Si", 0.6669, 0.6669, 0.5241], ["Si", 0.8341, 0.0001, 0.5242], ["Si", 0.667, 0.1669, 0.5235], ["Si", 0.8338, 0.5008, 0.5238], ["Si", 0.0003, 0.8341, 0.5241], ["Si", 0.9985, 0.3314, 0.5243], ["C", 0.1667, 0.5, 0.5107], ["C", 0.3333, 0.8333, 0.5107], ["C", 0.1667, 1.0, 0.5107], ["C", 0.3333, 0.3333, 0.5107], ["C", 0.5, 0.6667, 0.5107], ["C", 0.5, 0.1667, 0.5107], ["C", 0.6667, 0.5, 0.5107], ["C", 0.8333, 0.8333, 0.5107], ["C", 0.6667, 1.0, 0.5107], ["C", 0.8333, 0.3333, 0.5107], ["C", 0.0, 0.6667, 0.5107], ["C", 0.0, 0.1667, 0.5107], ["Si", 0.1667, 0.5, 0.4708], ["Si", 0.3333, 0.8333, 0.4708], ["Si", 0.1667, 1.0, 0.4708], ["Si", 0.3333, 0.3333, 0.4708], ["Si", 0.5, 0.6667, 0.4708], ["Si", 0.5, 0.1667, 0.4708], ["Si", 0.6667, 0.5, 0.4708], ["Si", 0.8333, 0.8333, 0.4708], ["Si", 0.6667, 1.0, 0.4708], ["Si", 0.8333, 0.3333, 0.4708], ["Si", 0.0, 0.6667, 0.4708], ["Si", 0.0, 0.1667, 0.4708], ["C", 0.1667, 0.6667, 0.4575], ["C", 0.3333, 0.0, 0.4575], ["C", 0.1667, 0.1667, 0.4575], ["C", 0.3333, 0.5, 0.4575], ["C", 0.5, 0.8333, 0.4575], ["C", 0.5, 0.3333, 0.4575], ["C", 0.6667, 0.6667, 0.4575], ["C", 0.8333, 0.0, 0.4575], ["C", 0.6667, 0.1667, 0.4575], ["C", 0.8333, 0.5, 0.4575], ["C", 0.0, 0.8333, 0.4575], ["C", 0.0, 0.3333, 0.4575], ["Si", 0.1667, 0.6667, 0.4178], ["Si", 0.3333, 0.0, 0.4178], ["Si", 0.1667, 0.1667, 0.4178], ["Si", 0.3333, 0.5, 0.4178], ["Si", 0.5, 0.8333, 0.4178], ["Si", 0.5, 0.3333, 0.4178], ["Si", 0.6667, 0.6667, 0.4178], ["Si", 0.8333, 0.0, 0.4178], ["Si", 0.6667, 0.1667, 0.4178], ["Si", 0.8333, 0.5, 0.4178], ["Si", 0.0, 0.8333, 0.4178], ["Si", 0.0, 0.3333, 0.4178], ["C", 1.0, 0.5, 0.4047], ["C", 0.1667, 0.8333, 0.4047], ["C", 0.0, 0.0, 0.4047], ["C", 0.1667, 0.3333, 0.4047], ["C", 0.3333, 0.6667, 0.4047], ["C", 0.3333, 0.1667, 0.4047], ["C", 0.5, 0.5, 0.4047], ["C", 0.6667, 0.8333, 0.4047], ["C", 0.5, 1.0, 0.4047], ["C", 0.6667, 0.3333, 0.4047], ["C", 0.8333, 0.6667, 0.4047], ["C", 0.8333, 0.1667, 0.4047], ["Si", 1.0, 0.5, 0.3648], ["Si", 0.1667, 0.8333, 0.3648], ["Si", 0.0, 0.0, 0.3648], ["Si", 0.1667, 0.3333, 0.3648], ["Si", 0.3333, 0.6667, 0.3648], ["Si", 0.3333, 0.1667, 0.3648], ["Si", 0.5, 0.5, 0.3648], ["Si", 0.6667, 0.8333, 0.3648], ["Si", 0.5, 1.0, 0.3648], ["Si", 0.6667, 0.3333, 0.3648], ["Si", 0.8333, 0.6667, 0.3648], ["Si", 0.8333, 0.1667, 0.3648], ["C", 0.1667, 0.6667, 0.3515], ["C", 0.3333, 0.0, 0.3515], ["C", 0.1667, 0.1667, 0.3515], ["C", 0.3333, 0.5, 0.3515], ["C", 0.5, 0.8333, 0.3515], ["C", 0.5, 0.3333, 0.3515], ["C", 0.6667, 0.6667, 0.3515], ["C", 0.8333, 0.0, 0.3515], ["C", 0.6667, 0.1667, 0.3515], ["C", 0.8333, 0.5, 0.3515], ["C", 0.0, 0.8333, 0.3515], ["C", 0.0, 0.3333, 0.3515], ["H", 0.1667, 0.6667, 0.329], ["H", 0.3333, 0.0, 0.329], ["H", 0.1667, 0.1667, 0.329], ["H", 0.3333, 0.5, 0.329], ["H", 0.5, 0.8333, 0.329], ["H", 0.5, 0.3333, 0.329], ["H", 0.6667, 0.6667, 0.329], ["H", 0.8333, 0.0, 0.329], ["H", 0.6667, 0.1667, 0.329], ["H", 0.8333, 0.5, 0.329], ["H", 0.0, 0.8333, 0.329], ["H", 0.0, 0.3333, 0.329], ["Si", 0.001, 0.5028, 0.996], ["Si", 0.1688, 0.8371, 0.0002], ["Si", 0.0061, 0.001, 0.9988], ["Si", 0.1642, 0.3309, 0.0023], ["Si", 0.3311, 0.6611, 0.9992], ["Si", 0.3334, 0.1672, 0.0014], ["Si", 0.494, 0.4978, 0.0001], ["Si", 0.6642, 0.8338, 0.9988], ["Si", 0.4982, 0.0014, 0.0018], ["Si", 0.6654, 0.3344, 0.0018], ["Si", 0.8293, 0.6667, 0.0006], ["Si", 0.828, 0.168, 0.9992], ["C", 0.1661, 0.6668, 0.0111], ["C", 0.333, 0.0006, 0.0146], ["C", 0.1657, 0.1659, 0.0143], ["C", 0.331, 0.499, 0.0148], ["C", 0.4973, 0.8315, 0.0122], ["C", 0.4994, 0.3352, 0.0134], ["C", 0.6624, 0.6667, 0.0127], ["C", 0.8349, 0.0013, 0.0106], ["C", 0.6656, 0.1672, 0.015], ["C", 0.8354, 0.5019, 0.0121], ["C", 0.9984, 0.8321, 0.013], ["C", 0.9964, 0.3347, 0.0117], ["Si", 0.1661, 0.6662, 0.0521], ["Si", 0.3332, 1.0, 0.0536], ["Si", 0.1662, 0.166, 0.0534], ["Si", 0.3333, 0.5001, 0.0536], ["Si", 0.4991, 0.8323, 0.0526], ["Si", 0.4995, 0.3336, 0.0532], ["Si", 0.6653, 0.6666, 0.0527], ["Si", 0.834, 0.0003, 0.052], ["Si", 0.6666, 0.1667, 0.0537], ["Si", 0.8348, 0.5004, 0.0525], ["Si", 0.9997, 0.8332, 0.0528], ["Si", 0.9986, 0.334, 0.0523], ["C", 0.1667, 0.5, 0.0661], ["C", 0.3333, 0.8333, 0.0661], ["C", 0.1667, 1.0, 0.0661], ["C", 0.3333, 0.3333, 0.0661], ["C", 0.5, 0.6667, 0.0661], ["C", 0.5, 0.1667, 0.0661], ["C", 0.6667, 0.5, 0.0661], ["C", 0.8333, 0.8333, 0.0661], ["C", 0.6667, 1.0, 0.0661], ["C", 0.8333, 0.3333, 0.0661], ["C", 0.0, 0.6667, 0.0661], ["C", 0.0, 0.1667, 0.0661], ["Si", 0.1667, 0.5, 0.106], ["Si", 0.3333, 0.8333, 0.106], ["Si", 0.1667, 1.0, 0.106], ["Si", 0.3333, 0.3333, 0.106], ["Si", 0.5, 0.6667, 0.106], ["Si", 0.5, 0.1667, 0.106], ["Si", 0.6667, 0.5, 0.106], ["Si", 0.8333, 0.8333, 0.106], ["Si", 0.6667, 1.0, 0.106], ["Si", 0.8333, 0.3333, 0.106], ["Si", 0.0, 0.6667, 0.106], ["Si", 0.0, 0.1667, 0.106], ["C", 0.1667, 0.6667, 0.1193], ["C", 0.3333, 0.0, 0.1193], ["C", 0.1667, 0.1667, 0.1193], ["C", 0.3333, 0.5, 0.1193], ["C", 0.5, 0.8333, 0.1193], ["C", 0.5, 0.3333, 0.1193], ["C", 0.6667, 0.6667, 0.1193], ["C", 0.8333, 0.0, 0.1193], ["C", 0.6667, 0.1667, 0.1193], ["C", 0.8333, 0.5, 0.1193], ["C", 0.0, 0.8333, 0.1193], ["C", 0.0, 0.3333, 0.1193], ["Si", 0.1667, 0.6667, 0.159], ["Si", 0.3333, 0.0, 0.159], ["Si", 0.1667, 0.1667, 0.159], ["Si", 0.3333, 0.5, 0.159], ["Si", 0.5, 0.8333, 0.159], ["Si", 0.5, 0.3333, 0.159], ["Si", 0.6667, 0.6667, 0.159], ["Si", 0.8333, 0.0, 0.159], ["Si", 0.6667, 0.1667, 0.159], ["Si", 0.8333, 0.5, 0.159], ["Si", 0.0, 0.8333, 0.159], ["Si", 0.0, 0.3333, 0.159], ["C", 1.0, 0.5, 0.1721], ["C", 0.1667, 0.8333, 0.1721], ["C", 0.0, 0.0, 0.1721], ["C", 0.1667, 0.3333, 0.1721], ["C", 0.3333, 0.6667, 0.1721], ["C", 0.3333, 0.1667, 0.1721], ["C", 0.5, 0.5, 0.1721], ["C", 0.6667, 0.8333, 0.1721], ["C", 0.5, 1.0, 0.1721], ["C", 0.6667, 0.3333, 0.1721], ["C", 0.8333, 0.6667, 0.1721], ["C", 0.8333, 0.1667, 0.1721], ["Si", 1.0, 0.5, 0.212], ["Si", 0.1667, 0.8333, 0.212], ["Si", 0.0, 0.0, 0.212], ["Si", 0.1667, 0.3333, 0.212], ["Si", 0.3333, 0.6667, 0.212], ["Si", 0.3333, 0.1667, 0.212], ["Si", 0.5, 0.5, 0.212], ["Si", 0.6667, 0.8333, 0.212], ["Si", 0.5, 1.0, 0.212], ["Si", 0.6667, 0.3333, 0.212], ["Si", 0.8333, 0.6667, 0.212], ["Si", 0.8333, 0.1667, 0.212], ["C", 0.1667, 0.6667, 0.2253], ["C", 0.3333, 0.0, 0.2253], ["C", 0.1667, 0.1667, 0.2253], ["C", 0.3333, 0.5, 0.2253], ["C", 0.5, 0.8333, 0.2253], ["C", 0.5, 0.3333, 0.2253], ["C", 0.6667, 0.6667, 0.2253], ["C", 0.8333, 0.0, 0.2253], ["C", 0.6667, 0.1667, 0.2253], ["C", 0.8333, 0.5, 0.2253], ["C", 0.0, 0.8333, 0.2253], ["C", 0.0, 0.3333, 0.2253], ["H", 0.1667, 0.6667, 0.2478], ["H", 0.3333, 0.0, 0.2478], ["H", 0.1667, 0.1667, 0.2478], ["H", 0.3333, 0.5, 0.2478], ["H", 0.5, 0.8333, 0.2478], ["H", 0.5, 0.3333, 0.2478], ["H", 0.6667, 0.6667, 0.2478], ["H", 0.8333, 0.0, 0.2478], ["H", 0.6667, 0.1667, 0.2478], ["H", 0.8333, 0.5, 0.2478], ["H", 0.0, 0.8333, 0.2478], ["H", 0.0, 0.3333, 0.2478], ["Si", 0.225, 0.2546, 0.6727], ["Si", 0.5555, 0.9353, 0.7443], ["Si", 0.6, 0.0582, 0.8993], ["O", 0.3236, 0.1537, 0.9673], ["O", 0.0414, 0.0037, 0.9647], ["Si", 0.9879, 0.7504, 0.6327], ["O", 0.1874, 0.5795, 0.8448], ["O", 0.2238, 0.0214, 0.9193], ["Si", 0.9548, 0.1847, 0.7938], ["O", 0.3336, 0.2817, 0.8862], ["O", 0.5703, 0.3823, 0.6569], ["O", 0.5213, 0.5656, 0.7726], ["O", 0.5851, 0.2247, 0.804], ["O", 0.3689, 0.5475, 0.8756], ["O", 0.7247, 0.9091, 0.6878], ["O", 0.5469, 0.6988, 0.9155], ["O", 0.1653, 0.5384, 0.651], ["O", 0.5687, 0.9433, 0.6541], ["O", 0.9046, 0.419, 0.9076], ["O", 0.9369, 0.2355, 0.7108], ["O", 0.5177, 0.7041, 0.8178], ["Zr", 0.2801, 0.7283, 0.875], ["O", 0.7582, 0.7422, 0.7973], ["O", 0.4676, 0.7706, 0.7563], ["O", 0.6875, 0.1486, 0.6891], ["O", 0.9847, 0.6916, 0.9264], ["O", 0.3816, 0.2033, 0.6108], ["O", 0.2579, 0.2587, 0.706], ["O", 0.5597, 0.9715, 0.8219], ["O", 0.3536, 0.2736, 0.7615], ["O", 0.9034, 0.679, 0.8723], ["Si", 0.6338, 0.9806, 0.623], ["Si", 0.0005, 0.4919, 0.6442], ["O", 0.1822, 0.8333, 0.8613], ["O", 0.8203, 0.416, 0.7056], ["O", 0.9602, 0.0379, 0.8008], ["Si", 0.0266, 0.8288, 0.8588], ["Si", 0.9028, 0.1093, 0.7339], ["O", 0.1335, 0.812, 0.6128], ["Si", 0.2665, 0.3843, 0.8891], ["O", 0.0636, 0.3182, 0.8146], ["Si", 0.5987, 0.8557, 0.8343], ["O", 0.6613, 0.3431, 0.6094], ["O", 0.7845, 0.1267, 0.6123], ["Si", 0.4995, 0.6446, 0.746], ["O", 0.4352, 0.9709, 0.8868], ["Si", 0.6189, 0.9769, 0.6861], ["O", 0.661, 0.3196, 0.9676], ["O", 0.9815, 0.834, 0.8268], ["O", 0.9209, 0.3838, 0.8516], ["Si", 0.3762, 0.3519, 0.7309], ["O", 0.546, 0.4677, 0.8186], ["O", 0.3258, 0.1473, 0.8352], ["Si", 0.2613, 0.4886, 0.6327], ["Si", 0.6487, 0.1727, 0.955], ["Si", 0.5904, 0.6177, 0.8029], ["O", 0.7683, 0.9075, 0.8382], ["Si", 0.5325, 0.6668, 0.8823], ["O", 0.5134, 0.0236, 0.9676], ["Si", 0.1914, 0.0107, 0.9519], ["O", 0.173, 0.6305, 0.9091], ["O", 0.0017, 0.8774, 0.6533], ["O", 0.3129, 0.4155, 0.6576], ["O", 0.7153, 0.5571, 0.915], ["O", 0.4649, 0.4871, 0.9656], ["Si", 0.0777, 0.4048, 0.8443], ["Si", 0.0194, 0.5589, 0.927], ["Si", 0.5253, 0.3479, 0.6242], ["O", 0.6417, 0.6251, 0.8681], ["O", 0.5383, 0.4019, 0.7185], ["Si", 0.0782, 0.047, 0.6446], ["O", 0.7971, 0.1717, 0.9649], ["O", 0.9791, 0.4767, 0.6106], ["O", 0.7217, 0.1663, 0.877], ["O", 0.1758, 0.339, 0.9682], ["O", 0.7318, 0.0234, 0.7429], ["Si", 0.679, 0.842, 0.9311], ["O", 0.6555, 0.8485, 0.6109], ["O", 0.5301, 0.0287, 0.7682], ["O", 0.0488, 0.1614, 0.6632], ["O", 0.7925, 0.1598, 0.7966], ["O", 0.8239, 0.8314, 0.9248], ["O", 0.0303, 0.0333, 0.6117], ["O", 0.0694, 0.9822, 0.8727], ["O", 0.9635, 0.6174, 0.6534], ["Zr", 0.6924, 0.4857, 0.6909], ["O", 0.1212, 0.3316, 0.8704], ["Si", 0.7834, 0.8293, 0.7087], ["O", 0.9017, 0.3439, 0.6607], ["Si", 0.3146, 0.4753, 0.9536], ["O", 0.5002, 0.917, 0.7117], ["O", 0.8011, 0.7032, 0.6937], ["Si", 0.8154, 0.3424, 0.8783], ["O", 0.6693, 0.9705, 0.9152], ["O", 0.5281, 0.8046, 0.8664], ["O", 0.6533, 0.7339, 0.7305], ["O", 0.6108, 0.1743, 0.9226], ["O", 0.7047, 0.4035, 0.8717], ["Si", 0.7399, 0.5621, 0.8813], ["Si", 0.8363, 0.6897, 0.9339], ["O", 0.5011, 0.9901, 0.6085], ["Zr", 0.427, 0.2678, 0.8031], ["O", 0.6551, 0.8352, 0.9644], ["Si", 0.8443, 0.2898, 0.6924], ["O", 0.2709, 0.4315, 0.9214], ["O", 0.2479, 0.1312, 0.6561], ["O", 0.9987, 0.2044, 0.7608], ["O", 0.3244, 0.627, 0.9648], ["O", 0.9224, 0.9716, 0.7238], ["O", 0.8486, 0.6858, 0.6115], ["O", 0.1827, 0.8648, 0.9662], ["O", 0.5082, 0.4813, 0.6104], ["O", 0.3715, 0.5059, 0.7301], ["Si", 0.6197, 0.0989, 0.7974], ["O", 0.3501, 0.6323, 0.6122], ["Si", 0.8705, 0.8825, 0.8154], ["Zr", 0.2833, 0.078, 0.8779], ["O", 0.0095, 0.5108, 0.9605], ["O", 0.8097, 0.6606, 0.9667], ["O", 0.1735, 0.3533, 0.611]]}, "definitions": "The barrier for holes is the channel's valence edge less the insulator's, and that for electrons is the insulator's conduction edge less the channel's. By our own rule, the glass's valence edge passes over one filled level for every 20 anions, which in oxides usually puts it 0.2 to 0.7 eV under the highest, and with nitrogen can put it further. Its conduction edge passes over up to as many empty levels that are spread over fewer than ten atoms.", "run_times": ["r²SCAN and HSE06 on the channel's crystal (8 atoms): 8 s on 16 vCPUs (Intel Xeon).", "melt, quench and vibrations of the glass with PET-MAD, 6 runs (114 atoms): 2,374 to 2,482 s each on 4 vCPUs (AMD EPYC).", "r²SCAN relaxation of the glass in the DFT code, 6 runs (114 atoms): 124 to 277 s each on 16 vCPUs (AMD EPYC, Intel Xeon).", "levels of the glass in the DFT code, once with HSE06 and twice with dielectric-dependent PBE0, 6 runs (114 atoms): 188 to 464 s each on 16 vCPUs (AMD EPYC, Intel Xeon).", "melt and quench of the insulator on the channel with PET-MAD, 10 runs (288 atoms): 868 to 1,802 s each on 16 vCPUs (AMD EPYC, Intel Xeon).", "r²SCAN relaxation of the stack in the DFT code, 10 runs (384 atoms): 182 to 245 s each on 16 vCPUs (AMD EPYC)."]}